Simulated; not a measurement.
{"formula": "La2IrSi3", "space_group": "Fmmm", "property": "relaxed structure and formation energy", "method": {"name": "r²SCAN", "program": "dft", "known_error": "On alloys and other crystals with few anions or none in our tests, it missed measured formation enthalpies by 0.05 eV per atom and volumes by 1.5% on average. Its competing phases and elements may have used any of our builds. Put on one zero, their energies agreed within 0.13 meV per atom in nine of ten, but about one magnetic run in fifty ended in another state."}, "notes": ["A learned potential took the relaxation's first steps, and DFT finished it. No distortion of lower symmetry was looked for, except any that an order of spins or orbitals brings, so the crystal may be unstable against one.", "The values with spin–orbit coupling rest on a further run, with no atom moved. All the others leave it out.", "The hull is built from a list of measured and predicted phases of these elements, in the same method. Most of those were relaxed by a learned potential and then loosely by DFT, which in a few left the potential's cell as it was.", "In our tests the cohesive energies of 22 transition metals missed by 0.4 eV per atom on average, and a compound carries its elements' errors in proportion.", "The states at the Fermi level are averaged over about 0.1 eV.", "A label such as La1 counts that element's sites, in the structure's order.", "The formation energy is relative to double hcp La, fcc Ir and diamond Si."], "values": {"formation_energy_eV_per_atom": -0.984, "energy_above_hull_meV_per_atom": 8, "cohesive_energy_eV_per_atom": 5.82, "band_gap_eV": 0.0, "states_at_fermi_level_per_eV_per_atom": 0.3, "unenhanced_sommerfeld_coefficient_mJ_per_K2_per_mol_of_atoms": 0.72, "density_g_per_cm3": 7.03, "volume_Å3_per_atom": 21.81, "magnetic_order": "none", "formation_energy_with_spin_orbit_eV_per_atom": -0.982, "band_gap_with_spin_orbit_eV": 0.0, "states_at_fermi_level_with_spin_orbit_per_eV_per_atom": 0.32, "dimensions_of_bonding": 3, "is_polar": false, "nearest_neighbours_Å": {"Ir–Si": 2.38, "La–Ir": 3.22, "La–Si": 3.24}, "neighbours": {"La1": "8 Si (4 at 3.24 and 4 at 3.25 Å) and 4 Ir at 3.25 Å", "La2": "2 Ir at 3.22 Å and 10 Si (4 at 3.24, 4 at 3.27 and 2 at 3.28 Å)", "Ir": "3 Si (1 at 2.38 and 2 at 2.39 Å) and 6 La (2 at 3.22 and 4 at 3.25 Å)", "Si1": "1 Ir at 2.38 Å, 2 Si at 2.40 Å and 6 La (4 at 3.25 and 2 at 3.28 Å)", "Si2": "1 Ir at 2.39 Å, 2 Si at 2.40 and 2.41 Å and 6 La (4 at 3.24 and 2 at 3.27 Å)"}, "lowest_mixture_of_other_formulas": [{"formula": "LaIrSi2", "space_group": "Cmcm", "share_of_atoms": 0.667, "formation_energy_eV_per_atom": -1.012, "structure_is_by_analogy": true}, {"formula": "LaSi", "space_group": "Cmcm", "share_of_atoms": 0.333, "formation_energy_eV_per_atom": -0.809, "structure_is_from": "the Materials Project"}], "energy_above_that_mixture_meV_per_atom": -40}, "structure": {"cell": {"a": 8.306, "b": 8.791, "c": 14.34}, "sites": [["La", "8f", 0.25, 0.25, 0.25], ["La", "8h", 0, 0.2469, 0], ["Ir", "8i", 0, 0, 0.1661], ["Si", "8i", 0, 0, 0.3324], ["Si", "16n", 0.25, 0, 0.416]], "relaxed_in": "r²SCAN", "before_relaxation": {"source": "a calculated one from the Alexandria database", "space_group": "Fmmm", "cell": {"a": 8.324, "b": 8.712, "c": 14.383}, "sites": [["La", "8f", 0.25, 0.25, 0.25], ["La", "8h", 0, 0.2465, 0], ["Ir", "8i", 0, 0, 0.1663], ["Si", "8i", 0, 0, 0.3331], ["Si", "16n", 0.2489, 0, 0.4164]]}}, "notes_on_the_results": {"notes": ["The crystal lies 8 meV per atom above another structure of this formula, one built by analogy with a form of La₂RhSi₃, in space group P6/mmm. That structure has a formation energy of −0.992 eV per atom and 21.7 Å³ per atom, and is listed with 12 atoms in its primitive cell. On its own mesh of k-points, that structure's gap is zero in r²SCAN.", "No lower state came from starting with parallel spins."]}, "run_times": {"relaxation_and_ground_state": ["The learned potential PET-MAD, first guess at the structure, which DFT may not use (12 atoms): 13 s on 4 vCPUs (AMD EPYC).", "r²SCAN single point, 4 runs (12 atoms): from 11 s (147 k-points, light settings) to 23 s (147 k-points, spin-polarised, light settings) on 4 vCPUs (AMD EPYC), summing to 67 s.", "r²SCAN single point (12 atoms, 360 k-points): 10 s on 16 vCPUs (AMD EPYC).", "r²SCAN relaxation (12 atoms, 147 k-points, 5 steps): 10 s on 16 vCPUs (AMD EPYC).", "r²SCAN single point with band energies (12 atoms, 192 k-points, bands at 160 k-points): 18 s on 16 vCPUs (AMD EPYC).", "r²SCAN single point with density of states (12 atoms, 75 k-points, 600-point k-mesh for the density of states): 12 s on 16 vCPUs (AMD EPYC).", "r²SCAN+SOC single point with density of states (12 atoms, 75 k-points, 600-point k-mesh for the density of states): 33 s on 16 vCPUs (AMD EPYC).", "Together these used 27 vCPU-minutes."]}}